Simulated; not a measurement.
{"formula": "Tl2HgZrCl6", "space_group": "R3", "property": "electric field gradients and quadrupole couplings", "method": {"name": "r²SCAN+rVV10", "program": "dft", "known_error": "These runs use's own PAW data, which differ from the ground state's."}, "notes": ["The gradients are for atoms at rest. Vzz is the tensor's principal value of largest size. A coupling is the size of eQVzz/h, for the isotope's tabulated quadrupole moment Q (Stone, IAEA, INDC(NDS)-0833, 2021). A site's number counts its element's sites in the structure's order.", "Spin–orbit coupling is left out, which can move the gradients at and beside Tl and Hg. In our tests it moved some heavy elements' by next to nothing, and Bi's in Bi₂Se₃ by over half.", "We haven't compared a gradient at Tl1, Tl2 and Hg with measurement, so the known error doesn't cover it.", "The remaining notes are on the crystal's structure and ground state.", "The gap of a halide in r²SCAN+rVV10 is typically 25 to 35% too narrow, by our tests."], "caution": "The crystal's structure or ground state is in some doubt; see the notes after the results.", "structure": {"cell": {"a": 7.071, "c": 22.915}, "sites": [["Tl", "3a", 0, 0, 0], ["Tl", "3a", 0, 0, 0.4566], ["Hg", "3a", 0, 0, 0.1506], ["Zr", "3a", 0, 0, 0.6269], ["Cl", "9b", 0.1086, 0.7855, 0.564], ["Cl", "9b", 0.1218, 0.3433, 0.356]], "relaxed_in": "r²SCAN+rVV10", "starting_structure": "a calculated one from the Alexandria database"}, "values": {"sites": {"Tl1": {"Vzz_1e21_V_per_m2": -4.71, "asymmetry": 0.0}, "Tl2": {"Vzz_1e21_V_per_m2": -9.57, "asymmetry": 0.0}, "Hg": {"Vzz_1e21_V_per_m2": -1.23, "asymmetry": 0.0, "Vzz_axis": "along c (towards a neighbouring Tl)", "isotope": "201Hg", "quadrupole_coupling_size_MHz": 11.5, "highest_NQR_line_MHz": 5.73}, "Zr": {"Vzz_1e21_V_per_m2": -0.53, "asymmetry": 0.0, "isotope": "91Zr", "quadrupole_coupling_size_MHz": 2.24, "highest_NQR_line_MHz": 0.671}, "Cl1": {"Vzz_1e21_V_per_m2": -5.14, "asymmetry": 0.52, "isotope": "35Cl", "quadrupole_coupling_size_MHz": 10.1, "highest_NQR_line_MHz": 5.3}, "Cl2": {"Vzz_1e21_V_per_m2": 6.01, "asymmetry": 0.78, "isotope": "35Cl", "quadrupole_coupling_size_MHz": 11.9, "highest_NQR_line_MHz": 6.5}}}, "ground_state": {"method": "r²SCAN+rVV10", "program": "dft", "energy_above_hull_meV_per_atom": 101, "magnetic_order": "none"}, "notes_on_the_results": {"notes": ["The remaining notes are on the crystal's structure and ground state.", "The crystal's relaxation moved far from the starting structure."]}, "run_times": {"this_property": ["r²SCAN+rVV10 single point with electric field gradients (10 atoms, 128 k-points): 22 s on 4 vCPUs (Intel Xeon)."]}}